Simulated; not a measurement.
{"formula": "PrNdNb2O8", "space_group": "I-4", "property": "band gap", "method": {"name": "HSE06, without phonons or spin–orbit coupling", "program": "our DFT code"}, "notes": ["HSE06's band edges were sought on its k-mesh, at points where the ground state's bands lie at or near their edges, and where its own levels pointed to a narrower gap. So a place that symmetry doesn't fix is usually taken from those bands, and is only rough.", "Real 4f levels can lie within the gap, and absorb light below it.", "Coordinates of k are in the reciprocal axes of the conventional cell.", "The remaining notes are on the crystal's structure and ground state.", "Pr and Nd are calculated as trivalent, with their 4f electrons held in the core, so those moments and levels are left out. Their PAW files are pslibrary's, regenerated with an added f projector that was set by agreement with VASP.", "Pr's filled 4f level can really lie above the anions' bands, and narrow the gap greatly. Pr₂O₃'s measured optical gap is 3.9 eV (quoted by Boust et al., arXiv:2110.00400), while in our test HSE06 gave 5.3 with Pr's 4f shell frozen."], "structure": {"cell": {"a": 5.351, "c": 11.464}, "sites": [["Pr", "2a", 0, 0, 0], ["Nd", "2c", 0, 0.5, 0.25], ["Nb", "2b", 0, 0, 0.5], ["Nb", "2d", 0, 0.5, 0.75], ["O", "8g", 0.1631, 0.2457, 0.4129], ["O", "8g", 0.166, 0.7452, 0.8362]], "relaxed_in": "r²SCAN", "starting_structure": "a calculated one from the Alexandria database"}, "values": {"band_gap_eV": 5.67, "gap_type": "indirect", "valence_top_at": "zone-boundary point k = (0, 0, 1)", "conduction_bottom_at": "near k = (0.55, 0.43, 0.14)", "least_direct_gap_eV": 5.73, "least_direct_gap_at": "zone-boundary point k = (0, 0, 1)"}, "ground_state": {"method": "r²SCAN", "program": "our DFT code", "energy_above_hull_meV_per_atom": 1, "band_gap_eV": 4.58, "magnetic_order_without_4f_moments": "none"}, "notes_on_the_results": {"on_the_method": {"known_error": "In our tests on 35 oxides of early transition metals to which it gave over 4 eV, HSE06's gap was always wider than the measured one, mostly an edge of absorption, by 1.0 eV on average."}}, "run_times": {"this_property": ["Our DFT code, HSE06 single point with band energies (12 atoms, 32 k-points, bands at 5 k-points): 1.8 min on 16 vCPUs (Intel Xeon)."]}}